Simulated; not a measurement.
{"formula": "TiTa5C4", "space_group": "C2/m", "property": "surface energy and work function", "of": {"face": "(1 0 0)", "termination": "Ta2C, with TiTaC2 at 2.18 Å beneath it as cut"}, "method": {"name": "r²SCAN on a slab", "program": "dft", "known_error": "In our r²SCAN tests, work functions were 0.2 eV too low on average and up to 0.7 (37 faces of 16 crystals), and five elements' mean surface energies within 21% of measurement; compounds' are untested."}, "notes": ["The surface stress is rough: in our test on one face of a metal, it went from 0.8 to 1.9 N/m with the mesh and the thickness.", "The cut breaks 41.8 Ta–Ta (3.08 to 3.15 Å) and 10.4 Ta–C (2.25 Å) bonds per nm², for the two new faces together.", "The slab is bare and stoichiometric. A learned potential (PET-OMat) chose its cut and starting positions, from which r²SCAN relaxed it. A reconstruction may have been missed, and no other thickness was tried.", "The values leave out spin–orbit coupling."], "structure": {"cell": {"a": 13.586, "b": 3.095, "c": 6.184, "beta": 103.61}, "sites": [["Ti", "2a", 0, 0, 0], ["Ta", "2c", 0, 0, 0.5], ["Ta", "4i", 0.3342, 0, 0.6731], ["Ta", "4i", 0.3355, 0, 0.1589], ["C", "4i", 0.1653, 0, 0.0838], ["C", "4i", 0.4973, 0, 0.7506]], "relaxed_in": "r²SCAN", "starting_structure": "a calculated one from the Alexandria database", "slab": {"atoms": 20, "thickness_A": 13.2, "surface_cell": {"a": 3.09, "b": 6.18, "gamma": 90.0}}}, "values": {"surface_energy_J_per_m2": 2.4, "work_function_eV": 4.39, "tensile_surface_stress_averaged_over_directions_N_per_m": 2.7, "outer_atoms_move_out_from_slab_middle_A": {"Ta": -0.1, "C": 0.12}}, "ground_state": {"method": "r²SCAN", "program": "dft", "energy_above_hull_meV_per_atom": 77, "magnetic_order": "none"}, "run_times": {"this_property": ["The learned potential PET-OMat, first guess at the structure, which DFT may not use (10 atoms): 12 s on 4 vCPUs (AMD EPYC).", "The learned potential PET-OMat, screening and relaxations of candidate slabs, 3 runs (at most 112 atoms): from 83 s (1 face) to 5.4 min (17 faces) on 16 vCPUs (AMD EPYC), summing to 8.3 min.", "r²SCAN relaxation in a fixed cell (20 atoms, 72 k-points, cell with vacuum, 5 steps): 24 s on 16 vCPUs (Intel Xeon).", "r²SCAN single point, 2 runs: 51 s (20 atoms, 162 k-points, cell with vacuum) and 75 s (10 atoms, 1,620 k-points) on 4 vCPUs (Intel Xeon).", "r²SCAN relaxation in a fixed cell, 3 runs (cell with vacuum): from 83 s (30 atoms, 72 k-points, 6 steps) to 1.9 min (60 atoms, 36 k-points, 6 steps) on 16 vCPUs (AMD EPYC), summing to 5.0 min.", "r²SCAN single point, 6 runs: from 30 s (10 atoms, 1,584 k-points) to 2.2 min (60 atoms, 72 k-points, cell with vacuum) on 16 vCPUs (AMD EPYC), summing to 7.0 min.", "Together these used 5.7 vCPU-hours.", "These runs were for 4 cuts of its faces together."]}}